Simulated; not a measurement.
{"formula": "K2Si4O9", "space_group": "P6_3/m", "property": "large polarons", "method": {"name": "r²SCAN, by Fröhlich's model and Feynman's solution of it, from the band masses, the Born charges and the vibrations at Γ", "program": "dft", "known_error": "In our tests on six simple semiconductors and halides, the electrons' coupling lay within 20% of the value that follows from measurements in five (listed by Devreese, arXiv:cond-mat/0004497) and was half of it in CuCl (whose measured phonon we took from memory), and holes, edges of d or f bands and compounds of Pb, Bi or Po weren't tested."}, "notes": ["Masses are in electron masses, at the polar phonons' energy from each band edge, and α is the Fröhlich coupling. The model leaves out short-range forces, which can trap a carrier whatever its α.", "The remaining notes are on the crystal's structure and ground state.", "The measured crystal that matches it was made under high pressure, and may be only metastable at normal pressure.", "The gap in r²SCAN is typically 20 to 30% too narrow, by our tests."], "structure": {"cell": {"a": 6.615, "c": 9.532}, "sites": [["K", "4f", "1/3", "2/3", 0.0569], ["Si", "2b", 0, 0, 0], ["Si", "6h", 0.3652, 0.1307, 0.25], ["O", "6h", 0.4907, 0.4173, 0.25], ["O", "12i", 0.0212, 0.7896, 0.6061]], "relaxed_in": "r²SCAN", "starting_structure": "a measured one from the Crystallography Open Database"}, "values": {"electron_frohlich_coupling": 2.45, "electron_polaron_binding_meV": 176, "electron_polaron_mass_m_e": 0.78, "hole_frohlich_coupling": 6.09, "hole_polaron_binding_meV": null, "hole_polaron_mass_m_e": null, "mean_longitudinal_polar_phonon_meV": 69}, "ground_state": {"method": "r²SCAN", "program": "dft", "energy_above_hull_meV_per_atom": 0, "magnetic_order": "none"}, "notes_on_the_results": {"notes": ["ε∞ is 2.61 and ε₀ is 6.97, and 1/ε∞ − 1/ε₀, as a mean over directions, is 0.239. The longitudinal polar modes that screen most lie between 19 and 142 meV. One mean stands for them only roughly.", "Electrons, at Γ: the conductivity mass is 0.47, and α uses ⟨√m⟩² = 0.47. Summed over the polar modes, α is 2.45, and with a mean phonon of 69 meV the length √(ħ/2mω) is 10.8 Å. The polaron is bound by 176 meV, and its mass is 0.78.", "Holes, at M: the conductivity mass is 2.8, and α uses ⟨√m⟩² = 2.9. Summed over the polar modes, α is 6.09, and with a mean phonon of 69 meV the length √(ħ/2mω) is 4.4 Å. The polaron is bound by 474 meV, and its mass is 33. With the band's anisotropy, the coupling adds to the polaron's mass, to first order, as α = 7.60 would in a round band. By direction and band, the masses run from about 1.6 to 10 or more, so one mass stands for them only roughly. The polaron's binding and mass count as no value, since so strongly coupled a carrier may well trap itself and hop, which a large polaron's model doesn't describe. The conductivity mass and the polaron's mass are unsure, since they depend on how the band is interpolated and averaged between the calculated directions.", "Each band within 0.12 eV of an edge is calculated out to 0.4 Å⁻¹ from it, and interpolated smoothly between the calculated directions. The conductivity mass is from the carriers' mean squared speed in those bands, by Boltzmann's weights. Their kT is set to two fifths of the phonons' energy, so that a parabolic band's current would be carried at that energy.", "For the coupling and the range of masses, a band is taken as a parabola in each direction, which understates α and the polaron's mass where it flattens further out. Where it doesn't reach the phonons' energy, the parabola is fitted where it comes nearest to that, and is rough. In the coupling, a split-off band counts by its Boltzmann factor at 300 K, or is left out if it's over 0.04 eV away and flat in some direction. A polaron's mass is the conductivity mass times the factor that Feynman's whole solution gives for the ellipsoid that best fits its band."]}, "run_times": {"this_property": ["r²SCAN DFPT Γ-point phonons, permittivity and Born charges with their ground state (30 atoms, 48 k-points, further k-points of its own for the field's response): 49 s on 16 vCPUs (AMD EPYC).", "r²SCAN single point with band energies, 2 runs (30 atoms, 48 k-points): 7 s (bands at 49 k-points) and 10 s (bands at 91 k-points) on 16 vCPUs (AMD EPYC).", "Together these used 18 vCPU-minutes."]}}